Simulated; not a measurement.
{"formula": "Rb4CeU3Te8", "space_group": "R-3m", "property": "effective masses", "method": {"name": "r²SCAN+rVV10 without spin–orbit coupling or phonons, as the bare bands' conductivity masses, averaged over each edge's carriers at 300 K", "program": "The DFT code and BoltzTraP2 26.3.1", "known_error": "We have no test on magnets or on f bands, whose masses depend strongly on the functional."}, "notes": ["A carrier's mass is the harmonic mean over directions.", "The distance to the next band is the least at one k-point, among the states within 0.1 eV of the edge.", "A density-of-states mass is that of one band with both spins which would hold as many carriers.", "The moments are held in their order, which a real crystal may have lost at 300 K. Another order, even of nearly the same energy, can halve or double a heavy mass.", "Values are capped at 50 mₑ. A heavier mass is only rough, and the interpolation's noise can make it far too light.", "The calculated cell is nearly 4 copies of a smaller one. That folds the bands, so the next band can be the same one, brought from another wavevector.", "In reality an actinide's 5f bands are much changed by spin–orbit coupling and by correlation, which are left out, so the figures for any edge that is made of them are only a rough guide.", "The remaining notes are on the crystal's structure and ground state.", "r²SCAN leaves the 4f electron of trivalent Ce at the Fermi level, which can make an insulator a metal. A partly filled 4f shell has several states in r²SCAN, and a calculation can end in one that is up to 0.1 eV per atom above the lowest.", "A partly filled 5f shell has several states in r²SCAN, and a calculation can end in one that is up to 0.1 eV per atom above the lowest, with another gap and another ranking of the magnetic orders.", "The ground state's moments on uranium are the spins alone, without the orbital moments that spin–orbit coupling brings. The real moments on uranium, and their order, may be quite different, or they may vanish.", "Beside the open 4f shell of trivalent Ce, Eu or Yb, the gap in r²SCAN+rVV10 usually opens at the 4f levels, and was 4 to 8 times too narrow in our tests on five oxides.", "With spin–orbit coupling a gap in r²SCAN+rVV10 is usually too narrow, so it needn't be nearer the real one than the gap without.", "r²SCAN+rVV10 can choose the wrong magnetic order, or give one to a crystal that really has none."], "caution": "Some of these results are doubtful; see the notes after them.", "structure": {"cell": {"a": 9.265, "c": 25.278}, "sites": [["Rb", "3a", 0, 0, 0], ["Rb", "9e", 0.5, 0, 0], ["Ce", "3b", 0, 0, 0.5], ["U", "9d", 0.5, 0, 0.5], ["Te", "6c", 0, 0, 0.2356], ["Te", "18h", 0.1656, 0.8344, 0.0974]], "relaxed_in": "r²SCAN+rVV10", "starting_structure": "a calculated one from the Alexandria database"}, "values": {"electron_mass_mₑ": 0.61, "electron_masses_by_direction_mₑ": {"in the ab plane": 0.51, "along c": 0.94}, "electron_density_of_states_mass_mₑ": 0.64, "effective_density_of_conduction_states_at_300_K_per_cm3": 1.3e+19, "distance_to_the_next_conduction_band_of_its_spin_eV": 0.0, "distance_to_the_conduction_bottom_of_the_other_spin_eV": 0.38, "hole_mass_mₑ": 0.94, "hole_masses_by_direction_mₑ": {"in the ab plane": 0.63, "along c": "over 50"}, "hole_density_of_states_mass_mₑ": 0.91, "effective_density_of_valence_states_at_300_K_per_cm3": 2.2e+19, "distance_to_the_next_valence_band_of_its_spin_eV": 0.11, "distance_to_the_valence_top_of_the_other_spin_eV": 1.59}, "ground_state": {"method": "r²SCAN+rVV10", "program": "dft", "energy_above_hull_meV_per_atom": 0, "magnetic_order": "ferromagnetic", "kind_of_order_is_decided_in_this_method": false}, "notes_on_the_results": {"notes": ["Spin–orbit coupling, which is left out, takes much of r²SCAN+rVV10's gap, so the real masses may be far from these, and even several times lighter.", "Two bands of one spin meet at the conduction bottom, to within 5 meV.", "Holes: 0.63 mₑ in the ab plane and 150 along c, with a harmonic mean of 0.94. Their density-of-states mass, that of one band with both spins which would hold as many carriers as all their valleys do, is 0.91 mₑ. At the edge's own wavevector, the next band of its spin lies 0.19 eV lower. Among the states within 0.1 eV of the edge, that vertical distance falls to about 0.11 eV. The other spin's edge lies about 1.59 eV lower.", "The gap of these bands, 0.22 eV, is well under HSE06's, 0.94, so their edges may be other states than the real ones, or have other shapes.", "The conduction band may be cerium's 4f, which r²SCAN misplaces.", "The remaining notes are on the crystal's structure and ground state.", "The magnetic order is undecided, since the lowest states are too close to rank with confidence.", "The gap depends on the order: in r²SCAN+rVV10 and on the same k-points, another state, with opposed spins and no net moment, has a gap that is 0.11 eV wider."]}, "run_times": {"this_property": ["r²SCAN+rVV10 single point with band energies, 6 runs (16 atoms, 4×4×4 k-mesh, spin-polarised): from 13 min (bands at 16 k-points) to 24 min (bands at 320 k-points) on 16 vCPUs (Intel Xeon), summing to 1.7 h.", "BoltzTraP2, band interpolation and Boltzmann transport (16 atoms, 18 bands, 208 irreducible k-points): 13 s on 4 vCPUs (AMD EPYC).", "Together these used 28 vCPU-hours."]}}